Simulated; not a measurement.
{"formula": "AgBiPdF6", "space_group": "P4_2nm", "property": "effective masses", "method": {"name": "r²SCAN without spin–orbit coupling or phonons, as the bare bands' conductivity masses, averaged over each edge's carriers at 300 K", "program": "The DFT code and BoltzTraP2 26.3.1"}, "notes": ["A carrier's mass is the harmonic mean over directions.", "The distance to the next band is the least at one k-point, among the states within 0.1 eV of the edge.", "Spin–orbit coupling on its heavy atoms can change the masses markedly.", "The moments are held in their order, which a real crystal may have lost at 300 K. Another order, even of nearly the same energy, can halve or double a heavy mass.", "Values are capped at 50 mₑ. A heavier mass is only rough, and the interpolation's noise can make it far too light.", "The remaining notes are on the crystal's structure and ground state.", "With spin–orbit coupling a gap in r²SCAN is usually too narrow, so it needn't be nearer the real one than the gap without.", "r²SCAN can choose the wrong magnetic order, or give one to a crystal that really has none."], "caution": "Some of these results are doubtful; see the notes after them.", "structure": {"cell": {"a": 5.253, "c": 10.773}, "sites": [["Ag", "2a", 0, 0, 0], ["Bi", "2a", 0, 0, 0.332], ["Pd", "2a", 0, 0, 0.666], ["F", "4c", 0.1822, 0.1822, 0.5055], ["F", "4c", 0.1962, 0.1962, 0.817], ["F", "4c", 0.207, 0.207, 0.1793]], "relaxed_in": "r²SCAN", "starting_structure": "a calculated one from the Alexandria database"}, "values": {"electron_mass_mₑ": 17, "electron_masses_by_direction_mₑ": {"in the ab plane": 12, "along c": "over 50"}, "electron_density_of_states_mass_mₑ": 20, "effective_density_of_conduction_states_at_300_K_per_cm3": 2.3e+21, "distance_to_the_next_conduction_band_of_its_spin_eV": 0.0, "hole_mass_mₑ": 9.8, "hole_masses_by_direction_mₑ": {"in the ab plane": 16, "along c": 5.5}, "hole_density_of_states_mass_mₑ": 8.2, "effective_density_of_valence_states_at_300_K_per_cm3": 5.9e+20, "distance_to_the_next_valence_band_of_its_spin_eV": 0.0}, "ground_state": {"method": "r²SCAN", "program": "dft", "energy_above_hull_meV_per_atom": 78, "magnetic_order": "antiferromagnetic"}, "notes_on_the_results": {"notes": ["Electrons: 12.2 mₑ in the ab plane and 72 along c, with a harmonic mean of 16.9. Their density-of-states mass, with all bands and valleys, is 20.1 mₑ. At the edge's own wavevector, the next band of its spin lies 0.04 eV higher. Among the states within 0.1 eV of the edge, that vertical distance falls to zero.", "The gap of these bands, 1.50 eV, is well under HSE06's, 3.06, so their edges may be other states than the real ones, or have other shapes.", "The magnetic cell is twice as large as the crystal's primitive cell. That folds the bands, so the next band can be the same one, brought from another wavevector.", "The remaining notes are on the crystal's structure and ground state.", "The ground state's band edges weren't searched for again with spin–orbit coupling, so its gap with that may be too wide.", "Without a U, the gap in r²SCAN of a compound with moments on an open d shell can be several times too narrow."], "on_the_method": {"known_error": "We have no test on magnets or on bands as narrow as its electrons' and holes', whose masses depend strongly on the functional, and whose real carriers often hop as small polarons."}}, "run_times": {"this_property": ["r²SCAN single point with band energies, 8 runs (36 atoms, 64 k-points, spin-polarised): from 22 s (bands at 1 k-point) to 5.2 min (bands at 160 k-points) on 16 vCPUs (AMD EPYC), summing to 24 min.", "BoltzTraP2, band interpolation and Boltzmann transport (36 atoms, 24 bands, 128 irreducible k-points): 5 s on 4 vCPUs (AMD EPYC).", "Together these used 6.3 vCPU-hours."]}}